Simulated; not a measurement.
{"formula": "Sr2Cu3Ga5", "space_group": "Ibam", "property": "relaxed structure and formation energy", "method": {"name": "r²SCAN", "program": "dft", "known_error": "On alloys and other crystals with few anions or none in our tests, it missed measured formation enthalpies by 0.05 eV per atom and volumes by 1.5% on average. Its competing phases and elements may have used any of our builds. Put on one zero, their energies agreed within 0.13 meV per atom in nine of ten, but about one magnetic run in fifty ended in another state."}, "notes": ["A learned potential took the relaxation's first steps, and DFT finished it. No distortion of lower symmetry was looked for, except any that an order of spins or orbitals brings, so the crystal may be unstable against one.", "The hull is built from a list of measured and predicted phases of these elements, in the same method. Most of those were relaxed by a learned potential and then loosely by DFT, which in a few left the potential's cell as it was.", "In our tests the cohesive energies of 22 transition metals missed by 0.4 eV per atom on average, and a compound carries its elements' errors in proportion.", "The states at the Fermi level are averaged over about 0.1 eV.", "A label such as Cu1 counts that element's sites, in the structure's order.", "The formation energy is relative to fcc Sr (ferromagnetic in r²SCAN, unlike the real metal; the moments lower that metal by about 8 meV per Sr atom), fcc Cu and α-Ga.", "Our list of phases has no other structure of this formula, so none was compared."], "values": {"formation_energy_eV_per_atom": -0.371, "energy_above_hull_meV_per_atom": 37, "cohesive_energy_eV_per_atom": 3.32, "band_gap_eV": 0.0, "states_at_fermi_level_per_eV_per_atom": 0.37, "unenhanced_sommerfeld_coefficient_mJ_per_K2_per_mol_of_atoms": 0.87, "density_g_per_cm3": 6.21, "volume_Å3_per_atom": 19.1, "magnetic_order": "none", "dimensions_of_bonding": 3, "is_polar": false, "nearest_neighbours_Å": {"Cu–Ga": 2.5, "Sr–Ga": 3.2}, "neighbours": {"Sr": "10 Ga at 3.20 to 3.39 Å and 6 Cu at 3.27 to 3.40 Å", "Cu1": "6 Ga (4 at 2.50 and 2 at 3.03 Å), 2 Cu at 3.02 Å and 4 Sr at 3.40 Å [distorted cuboctahedron]", "Cu2": "5 Ga (2 at 2.50, 2 at 2.51 and 1 at 2.52 Å) and 4 Sr (1 at 3.27, 2 at 3.29 and 1 at 3.30 Å)", "Ga1": "4 Cu at 2.50 Å, 4 Ga (2 at 3.00 and 2 at 3.02 Å) and 4 Sr at 3.39 Å [distorted cuboctahedron]", "Ga2": "3 Cu (2 at 2.51 and 1 at 3.03 Å), 5 Ga (2 at 2.62, 1 at 3.00 and 2 at 3.02 Å) and 4 Sr (2 at 3.35 and 2 at 3.38 Å) [distorted cuboctahedron]", "Ga3": "3 Cu (2 at 2.50 and 1 at 2.52 Å), 2 Ga at 2.62 Å and 4 Sr (1 at 3.20, 2 at 3.26 and 1 at 3.30 Å)"}, "lowest_mixture_of_other_formulas": [{"formula": "SrGa2", "space_group": "P6/mmm", "share_of_atoms": 0.36, "formation_energy_eV_per_atom": -0.602, "structure_is_from": "the Materials Project"}, {"formula": "SrCu2Ga3", "space_group": "Cmcm", "share_of_atoms": 0.36, "formation_energy_eV_per_atom": -0.37, "structure_is_from": "OQMD"}, {"formula": "SrCu9Ga4", "space_group": "I4/mcm", "share_of_atoms": 0.28, "formation_energy_eV_per_atom": -0.21, "structure_is_from": "Alexandria"}], "energy_above_that_mixture_meV_per_atom": 37}, "structure": {"cell": {"a": 10.485, "b": 12.061, "c": 6.042}, "sites": [["Sr", "8j", 0.2491, 0.3721, 0], ["Cu", "4a", 0, 0, 0.25], ["Cu", "8j", 0.1256, 0.624, 0], ["Ga", "4b", 0.5, 0, 0.25], ["Ga", "8g", 0, 0.2512, 0.25], ["Ga", "8j", 0.134, 0.1171, 0]], "relaxed_in": "r²SCAN", "before_relaxation": {"source": "a calculated one from the Alexandria database", "space_group": "Ibam", "cell": {"a": 10.504, "b": 12.197, "c": 6.165}, "sites": [["Sr", "8j", 0.2492, 0.3719, 0], ["Cu", "4a", 0, 0, 0.25], ["Cu", "8j", 0.1258, 0.6242, 0], ["Ga", "4b", 0.5, 0, 0.25], ["Ga", "8g", 0, 0.2513, 0.25], ["Ga", "8j", 0.1348, 0.1165, 0]]}}, "notes_on_the_results": {"notes": ["The relaxed crystal is itself among the listed phases, one from Alexandria.", "No lower state came from starting with parallel spins."]}, "run_times": {"relaxation_and_ground_state": ["The learned potential PET-MAD, first guess at the structure, which DFT may not use (20 atoms): 15 s on 4 vCPUs (AMD EPYC).", "r²SCAN single point, 5 runs (20 atoms): from 18 s (96 k-points, light settings) to 55 s (256 k-points) on 4 vCPUs, summing to 3.2 min.", "r²SCAN relaxation (20 atoms, 96 k-points, 5 steps): 41 s on 4 vCPUs (AMD EPYC 9R45).", "r²SCAN relaxation (20 atoms, 256 k-points, 5 steps): 33 s on 16 vCPUs (AMD EPYC).", "r²SCAN single point with band energies (20 atoms, 144 k-points, bands at 122 k-points): 3.3 min on 4 vCPUs (Intel Xeon Platinum 8259CL).", "Together these used 39 vCPU-minutes."]}}